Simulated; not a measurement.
{"formula": "Ca6Sn2P", "space_group": "P-62m", "property": "electric field gradients and quadrupole couplings", "method": {"name": "r²SCAN", "program": "dft", "known_error": "In our tests on 74 crystals, none a known magnet or with a U, 83 quadrupole couplings lay typically 10% from the measured ones, but small ones can be far off, and in four salts with nearly degenerate d orbitals Fe's Mössbauer splittings were mostly 1.6 to 3 times too large."}, "notes": ["The gradients are for atoms at rest. Vzz is the tensor's principal value of largest size. A coupling is the size of eQVzz/h, for the isotope's tabulated quadrupole moment Q (Stone, IAEA, INDC(NDS)-0833, 2021). A site's number counts its element's sites in the structure's order.", "Spin–orbit coupling is left out, which can move the gradients at and beside Sn. In our tests it moved some heavy elements' by next to nothing, and Bi's in Bi₂Se₃ by over half.", "The gradients are those of the magnetic state, whose order, uneven filling of the orbitals or slight distortion can give a site a gradient or an asymmetry that the structure's symmetry forbids. Where it makes a site's atoms differ, the largest is given. An NQR line leaves out the hyperfine field of that order, which would split it."], "caution": "Some of these results are doubtful; see the notes after them.", "values": {"sites": {"Ca1": {"Vzz_1e21_V_per_m2": -0.63, "asymmetry": 0.28, "Vzz_axis": "at right angles to c", "isotope": "43Ca", "quadrupole_coupling_size_MHz": 0.624, "highest_NQR_line_MHz": 0.133}, "Ca2": {"Vzz_1e21_V_per_m2": 2.43, "asymmetry": 0.34, "Vzz_axis": "at right angles to c (towards a neighbouring P)", "isotope": "43Ca", "quadrupole_coupling_size_MHz": 2.4, "highest_NQR_line_MHz": 0.508}, "Sn": {"Vzz_1e21_V_per_m2": 2.81, "asymmetry": 0.0}, "P": {"Vzz_1e21_V_per_m2": -1.61, "asymmetry": 0.0}}}, "structure": {"cell": {"a": 8.281, "c": 4.507}, "sites": [["Ca", "3f", 0.2482, 0, 0], ["Ca", "3g", 0.5901, 0, 0.5], ["Sn", "2c", "1/3", "2/3", 0], ["P", "1b", 0, 0, 0.5]], "relaxed_in": "r²SCAN", "starting_structure": "a calculated one from the Alexandria database"}, "ground_state": {"method": "r²SCAN", "program": "dft", "energy_above_hull_meV_per_atom": 109, "magnetic_order": "ferromagnetic"}, "notes_on_the_results": {"notes": ["At Sn and P, a coarser mesh of k-points may change the gradient by up to a quarter, or by 0.04 × 10²¹ V/m² where it is small.", "The remaining notes are on the crystal's structure and ground state.", "DFT often gives a metal weak moments that the real one lacks, so this one's may not be real."]}, "run_times": {"this_property": ["r²SCAN single point with electric field gradients, 2 runs (9 atoms, spin-polarised): 25 s (896 k-points) and 2.4 min (1,800 k-points) on 16 vCPUs."]}}